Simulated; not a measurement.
{"formula": "C8H13N3O5", "space_group": "P2_1", "property": "effective masses", "method": {"name": "r²SCAN+rVV10 without spin–orbit coupling or phonons, as the bare bands' conductivity masses, averaged over each edge's carriers at 300 K", "program": "The DFT code and BoltzTraP2 26.3.1"}, "notes": ["A carrier's mass is the harmonic mean over directions.", "The distance to the next band is the least at one k-point, among the states within 0.1 eV of the edge.", "A density-of-states mass gives the effective density of states at 300 K, and can lie under the conductivity mass where a band isn't parabolic.", "Values are capped at 50 mₑ. A heavier mass is only rough, and the interpolation's noise can make it far too light.", "Coordinates of k are in the reciprocal axes of the conventional cell.", "The remaining notes are on the crystal's structure and ground state.", "In a crystal of molecules, the gap in r²SCAN+rVV10 was typically 35 to 45% narrower than by G₀W₀ in our tests."], "values": {"electron_mass_mₑ": 12, "electron_masses_by_direction_mₑ": {"at 11° from [101]": 7.3, "along b": 17, "at 13° from [10−1]": 17}, "electron_density_of_states_mass_mₑ": 6.8, "effective_density_of_conduction_states_at_300_K_per_cm3": 4.4e+20, "conduction_bottom_at": "Γ", "distance_to_the_next_conduction_band_eV": 0.0, "hole_mass_mₑ": 15, "hole_masses_by_direction_mₑ": {"along b": 6.6, "at 5° from the normal to the bc plane": 31, "at 5° from c": "over 50"}, "hole_density_of_states_mass_mₑ": 11, "effective_density_of_valence_states_at_300_K_per_cm3": 9.1e+20, "valence_top_at": "zone-boundary point k = (0.5, 0, 0)", "distance_to_the_next_valence_band_eV": 0.0}, "structure": {"cell": {"a": 9.516, "b": 5.409, "c": 9.891, "beta": 107.26}, "sites": [["C", "2a", 0.075, 0, 0.1663], ["C", "2a", 0.1789, 0.42, 0.4769], ["C", "2a", 0.2299, 0.1028, 0.0101], ["C", "2a", 0.262, 0.3274, 0.624], ["C", "2a", 0.2807, 0.5762, 0.419], ["C", "2a", 0.2806, 0.7697, 0.1939], ["C", "2a", 0.3266, 0.5471, 0.7183], ["C", "2a", 0.4248, 0.6887, 0.6494], ["H", "2a", -0.0067, 0.7735, 0.2965], ["H", "2a", 0.0853, 0.531, 0.484], ["H", "2a", 0.1377, 0.2637, 0.4065], ["H", "2a", 0.1331, 0.095, 0.9182], ["H", "2a", 0.1941, 0.0138, 0.6928], ["H", "2a", 0.1615, 0.6535, 0.796], ["H", "2a", 0.2577, 0.2948, 0.0402], ["H", "2a", 0.3215, 0.0122, -0.0146], ["H", "2a", 0.3537, 0.2093, 0.6188], ["H", "2a", 0.3691, 0.4625, 0.4013], ["H", "2a", 0.3927, 0.4816, 0.8225], ["H", "2a", 0.4703, 0.8523, 0.7114], ["H", "2a", 0.515, 0.5685, 0.6415], ["O", "2a", 0.0267, 0.6439, 0.8862], ["O", "2a", 0.1667, 0.1903, 0.6824], ["O", "2a", 0.2144, 0.7121, 0.7306], ["O", "2a", 0.344, 0.7756, 0.5114], ["O", "2a", 0.395, 0.6885, 0.18], ["N", "2a", 0.0869, 0.8417, 0.2756], ["N", "2a", 0.2002, 0.9687, 0.125], ["N", "2a", 0.2041, 0.6789, 0.2829]], "relaxed_in": "r²SCAN+rVV10", "starting_structure": "a measured one from the Crystallography Open Database"}, "ground_state": {"method": "r²SCAN+rVV10", "program": "dft", "energy_above_hull_meV_per_atom": 217, "magnetic_order": "none"}, "notes_on_the_results": {"notes": ["Holes, whose edge lies at the zone-boundary point k = (0.5, 0, 0): 6.58 mₑ along b, 30.7 at 5° from the normal to the bc plane and 94 at 5° from c, with a harmonic mean of 15.4. Their density-of-states mass, with all bands and valleys, is 11.0 mₑ. At the edge's own wavevector, the next band lies 0.05 eV lower. Among the states within 0.1 eV of the edge, that vertical distance falls to zero.", "The remaining notes are on the crystal's structure and ground state.", "Its volume ends 6% smaller than in the measured structure from which it began. The calculation leaves out thermal and zero-point expansion."], "on_the_method": {"known_error": "We have no test on crystals of molecules or on bands as narrow as its electrons' and holes', whose masses depend strongly on the functional, and whose real carriers often hop as small polarons."}}, "run_times": {"this_property": ["r²SCAN+rVV10 single point with band energies, 5 runs (58 atoms, 24 k-points): from 10 s (bands at 5 k-points) to 82 s (bands at 320 k-points) on 16 vCPUs (AMD EPYC), summing to 3.9 min.", "BoltzTraP2, band interpolation and Boltzmann transport (58 atoms, 7 bands, 183 irreducible k-points): 4 s on 4 vCPUs (AMD EPYC).", "Together these used 63 vCPU-minutes."]}}